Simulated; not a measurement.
{"formula": "RbNaCu2F6", "space_group": "P4/mmm", "property": "band gap", "method": {"name": "HSE06, without phonons or spin–orbit coupling", "program": "dft", "known_error": "In our tests on 44 magnetic insulators of 3d metals, HSE06 missed the measured gap, mostly an edge of absorption, by 0.7 eV on average, and was usually too wide."}, "notes": ["The least direct gap is taken within one spin.", "The remaining notes are on the crystal's structure and ground state.", "Without a U, r²SCAN can turn an insulating oxide or halide with moments into a metal.", "r²SCAN can give a metal moments that are too large, or that the real one lacks, and can choose the wrong order."], "caution": "The crystal's structure or ground state is in some doubt; see the notes after the results.", "values": {"band_gap_eV": 1.86, "gap_type": "indirect", "valence_top_at": "M", "conduction_bottom_at": "Γ", "least_direct_gap_eV": 2.19, "least_direct_gap_at": "M", "sizes_of_the_largest_moments_within_atomic_spheres_μB": {"Cu": 0.86}}, "structure": {"cell": {"a": 4.007, "c": 7.983}, "sites": [["Rb", "1a", 0, 0, 0], ["Na", "1b", 0, 0, 0.5], ["Cu", "2h", 0.5, 0.5, 0.2559], ["F", "1c", 0.5, 0.5, 0], ["F", "1d", 0.5, 0.5, 0.5], ["F", "4i", 0, 0.5, 0.2655]], "relaxed_in": "r²SCAN", "starting_structure": "a calculated one, made by putting other elements into a structure from the Materials Project or the Crystallography Open Database and relaxing it with the learned potential PET-OMat"}, "ground_state": {"method": "r²SCAN", "program": "dft", "energy_above_hull_meV_per_atom": 57, "band_gap_eV": 0.0, "magnetic_order": "ferromagnetic"}, "notes_on_the_results": {"notes": ["Both edges belong to the minority spin.", "The structure was relaxed as a metal's, since r²SCAN leaves it no gap.", "The remaining notes are on the crystal's structure and ground state.", "The Cu ions lie on a symmetry axis and, by a rough count from the net moment, may have their d level partly filled, and no run started from a Jahn–Teller distortion that alternates from ion to ion. So r²SCAN could have missed a gap that needs such a distortion, or an order of the orbitals or charges."]}, "run_times": {"this_property": ["HSE06 single point with band energies, 2 runs (10 atoms, 128 k-points, spin-polarised): 52 s (bands at 3 k-points) and 62 s (bands at 2 k-points) on 16 vCPUs (Intel Xeon)."]}}